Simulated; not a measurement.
{"film": "amorphous In–Ga–Zn oxide (In:Ga:Zn = 1:1:2)", "defect": "one H in an oxygen vacancy", "series": "Single H atoms in oxygen vacancies in amorphous In–Ga–Zn oxide (In:Ga:Zn = 1:1:2), from site to site", "method": "Plane-wave PAW DFT in our DFT code, at the one k-point (¼, ¼, ¼) and at the film's own fixed lattice. r²SCAN found the structures, with the middle of a smooth cutoff at 330 eV in the searches and then at 540 eV. HSE06, DD-PBE0 and HISS are single points at those structures, at 510 eV. DD-PBE0 has 1/ε∞ = 0.28 of exact exchange, by the film's calculated ε∞, and HISS is a double range-separated hybrid. An even number of electrons was relaxed without spin, and then tested for a lower magnetic state in r²SCAN, but in the hybrids only at saddles with a narrow gap. \"HSE06, relaxed\" is no single point, but has each structure converged again in HSE06. At each charge DFT relaxed starting structures about the site, and for a full shell that stayed there a learned potential proposed more. The lowest form at the site was taken, which needn't be the lowest in the cell. Where hops were searched, it then settled, step by step, into any lower minimum that it reaches with its electrons kept, either over less than 0.2 eV or, if that minimum is no hop away, by a way no higher than its lowest hop. Values are for the settled form unless they say otherwise. Only forms with the H on metal were searched, and a hydroxyl beside trapped electrons may lie lower. Further electrons count as the defect's if a metal within 4.2 Å of the H has a good share of them, so their trap may be a new bond beside it. Some starts at −1 moved metals or an O by 1 to 3 Å to make room for one, and how fast such a form arises is unknown. The learned potential followed up only the first round of those starts, and only where that gave a new or lower form. A formation energy has the Fermi level at the conduction edge, counts O from ½O₂ and H from ½H₂ at rest, and has Kumagai and Oba's correction for a charge's images. A level (q/q′) is the Fermi level at which those charges tie. Levels are counted from the same method's conduction edge in the perfect cell, with its atoms at rest, so a negative one is in the gap and a positive one in the band. That edge is at Γ, from a 2×2×2 mesh. Electrons that spread over more than a quarter of the atoms are the band's, and give no value. Atoms' shares and charges, lengths and harmonic wavenumbers are r²SCAN's. A free energy adds the ideal gas and three modes for each atom that comes or goes, and no other change in the film's vibrations or edges. To see whether the glass itself had relaxed, each full shell's form was undone, with any missing O put back in the best of up to 25 holes. A form one hop away wasn't, and may include such a gain. It's the end of one of the lowest few hops, and others may end lower. In, Ga and Zn count as bonded to O within 2.65, 2.35 and 2.5 Å, and to H within 2.45, 2.2 and 2.25. A bond to O is broken or made if it passes that by 0.15 Å on both sides. Coordinates are in Å from the O, the vacant site, the H or the middle of two H.", "film's_making": "The film is modelled by 8 cubic, periodic and stoichiometric cells of 162 atoms, with no surface and no hydrogen of their own. A learned potential cooled each from a melt, at 30 K/ps from 1,900 to 700 K, at no pressure. Most compositions were cooled more slowly, but those like this one then tend to crystallise. r²SCAN relaxed the cells to zero pressure, though a cube keeps a shear stress of about 1 GPa, and aged them: it put a vacancy (neutral, and +2) or a proton at each O, or a hydride beside each metal atom, relaxed, undid that and relaxed again, and kept any form that was over 0.04 eV lower with no O–O or metal–metal bond. A wider search can still find lower ones. A sputtered or ALD film isn't made so, and its structure may differ.", "known_errors": "At 34 sites r²SCAN's search was repeated with twice the effort and another seed. Of their 60 forms, 49 kept their energy within 0.05 eV. Seven came out lower, by up to 0.4 eV (about 30% of r²SCAN's gap), and four higher, by up to 0.75. Forms in five compositions were relaxed again in cells eight times as large, in r²SCAN at the lower cutoff and with no new search. Some bare vacancies then gave their electrons to the band, and fell by 0.4 to 1.5 eV (30% of r²SCAN's gap or more), so the small cell can hold forms that a film wouldn't. They were all three neutral ones whose filled level lay within 0.3 eV of the conduction edge, three of 13 from there to 0.7, and seven of nine at +1 within 0.6, but none of 13 deeper forms. With electrons kept at the defect, 39 levels moved by 0.05 eV (root mean square; 4% of that gap), and 81 formation energies by 0.06, but 20 others, in which more than five atoms move over 0.5 Å, by 0.18 (15%). At the same structures, 16 r²SCAN levels differed in VASP by 0.04 eV, and 40 formation energies by 0.07 (root mean squares; 3 and 5% of the gap). From each method's conduction edge, 29 levels lay on average 0.57 eV higher in r²SCAN than in the RPA with G₀W₀'s edge, and 0.40 higher in HSE06 (19 and 14% of G₀W₀'s gap). DD-PBE0's and HISS's differed from the RPA's by 2 and 5% of it (root mean squares), though their gaps are 17% wider. Those tests were made before starts that rearrange the film were added at −1. With about twice the starts, that form's energy then stayed within 0.05 eV at 11 of 16 sites, fell at two, by up to 0.7 eV (about half of r²SCAN's gap), and rose at three, by up to 0.5. In cells eight times as large, 20 forms with two electrons trapped beside one H were relaxed again too. Five of the nine whose filled level lay over r²SCAN's conduction edge or within 0.3 eV of it gave them to the band, but none of 11 deeper ones. With their electrons kept, their levels moved by 0.05 eV (root mean square; 3% of r²SCAN's gap). ", "lab_check": "We found no measured thermodynamic level or formation energy of this defect in an amorphous film, so those and their trends with composition are unchecked. In crystalline ZnO, r²SCAN makes H on an O site a shallow donor, as is observed. Five of hydrogen's harmonic wavenumbers in crystalline ZnO and In₂O₃ were 5.3% from measured ones in r²SCAN (root mean square, with the stretches' anharmonicity taken out), which just misses our bar of 5%. This defect's two were 8% low and 5% high. HSE06's gap of amorphous InGaZnO₄ is 21% under measured ones, and DD-PBE0's and HISS's are 8 to 9% over.", "cell": {"atoms": "In18 Ga18 Zn36 O90", "side_Å": 12.79, "film's_density_g/cm³": 5.67}, "site": "cell 2, site 115 (InGaZn2), an O that was chosen at random, apart from its cell's others", "that_O_in_the_perfect_film": {"its_metals_(and_how_many_O_each_has)": "Ga at 1.92 Å (4 O), Zn at 1.94 Å (4 O), Zn at 2.03 Å (4 O), In at 2.20 Å (6 O)", "Bader_charge_e": -1.3, "electron's_potential_energy_over_the_mean_at_O_eV": -0.21, "atoms_within_3.5_Å_xyz": "O 0.00 0.00 0.00; Ga 0.14 -0.78 -1.75; Zn 1.33 0.94 1.05; Zn -1.06 1.48 -0.88; In -0.65 -1.29 1.66; O -1.54 -0.02 -2.13; O 0.63 0.18 2.76; O 1.58 -0.08 -2.57; O 0.17 -2.96 0.82; O -2.15 0.02 2.42; O 2.42 -2.06 -0.63; O 0.06 -2.56 -2.00; O 0.07 2.60 -1.99; O 1.97 2.75 0.61; O -2.83 1.96 -0.26; O -0.80 2.75 1.97; O 3.15 0.18 1.52"}, "cell's_gap_eV": {"r²SCAN": 1.35, "HSE06": 2.46, "DD-PBE0": 3.45, "HISS": 3.37, "HSE06, relaxed": 2.51}, "calculated_static_permittivity_in_the_correction": 11.5, "charges": [{"charge": "+1", "starting_structures": "25", "hydrogen_is": "H on metal", "hydrogen": [{"nearest_O_Å": 2.685, "its_metals": "Zn at 1.64 Å (3 O), Zn at 1.67 Å (3 O), In at 2.33 Å (5 O)", "Bader_charge_e": -0.44}], "from_the_chosen_site_Å": 0.58, "film's_change": {"furthest_move": "O by 1.26 Å", "move_over_0.5_Å": "10 O, 2 Ga and 4 Zn", "bonds_broken": "1 In–O, 2 Ga–O and 5 Zn–O", "bonds_made": "1 In–O, 3 Ga–O and 6 Zn–O"}, "atoms_within_3.5_Å_xyz": "H 0.00 0.00 0.00; Zn 1.40 0.56 0.65; Zn -0.76 0.91 -1.18; In -0.26 -1.76 1.50; O 0.91 -0.20 2.52; O -1.34 -0.55 -2.34; O 1.13 -2.51 0.16; O -1.83 -0.52 2.21; O -2.58 1.45 -0.57; O -0.59 2.40 1.77; O 0.21 2.17 -2.26; O 2.12 2.36 0.35; O 3.13 -0.35 0.75; O 1.80 -0.49 -2.77; Ga 0.21 -1.29 -3.10", "H's_wavenumbers_cm⁻¹": [1632, 1083, 544], "formation_energy_eV": {"r²SCAN": 2.75, "HSE06": 2.93, "DD-PBE0": 3.44, "HISS": 3.81, "HSE06, relaxed": 2.95}, "of_which_the_images'_correction_in_r²SCAN_eV": 0.13, "a_lower_form_one_hop_away": {"hop": "from H on metal to a hydroxyl", "barrier_in_r²SCAN_eV": 1.31, "formation_energy_eV": {"r²SCAN": 2.56, "HSE06": 2.68, "DD-PBE0": 3.21, "HISS": 3.72, "HSE06, relaxed": 2.69}}, "to_add_for_a_free_energy_eV": {"note": "Those two gases can't be in equilibrium together. In H₂, water sets a far lower potential for O, which wasn't calculated."}}, {"charge": "0", "starting_structures": "10, of which 6 gave electrons to the conduction band", "hydrogen_is": "H on metal", "hydrogen": [{"nearest_O_Å": 2.381, "its_metals": "Zn at 1.63 Å (2 O), Ga at 1.77 Å (4 O)", "Bader_charge_e": -0.42}], "trapped_electrons": {"of_the_highest_filled_level": "Zn with 3 O has 20% (and gains 0.28 e), Zn with 2 O has 17% (and gains 0.45 e), In with 5 O has 5% (and gains 0.14 e)", "closest_of_those_metals": "Zn–Zn at 2.64 Å, against 3.12 in the perfect film"}, "from_the_chosen_site_Å": 2.07, "film's_change": {"furthest_move": "Ga by 1.07 Å", "move_over_0.5_Å": "1 Ga, 1 Zn and 2 O", "bonds_broken": "2 Zn–O", "bonds_made": "1 Ga–O and 1 Zn–O"}, "trapped_electrons'_Kohn–Sham_level_eV": {"r²SCAN": -0.25, "HSE06": -0.83, "DD-PBE0": -1.72, "HISS": -1.41, "HSE06, relaxed": -0.75}, "formation_energy_eV": {"r²SCAN": 4.86, "HSE06": 4.91, "DD-PBE0": 5.04, "HISS": 5.58, "HSE06, relaxed": 4.9}}, {"charge": "−1", "starting_structures": "69, of which 38 gave electrons to the conduction band, 3 trapped their charge elsewhere in the film and 2 went to another place or bonding", "hydrogen_is": "H on metal", "hydrogen": [{"nearest_O_Å": 2.444, "its_metals": "Ga at 1.69 Å (4 O), Zn at 1.72 Å (2 O)", "Bader_charge_e": -0.46}], "trapped_electrons": {"of_the_highest_filled_level": "Zn with 3 O has 18% (and gains 0.44 e), Zn with 2 O has 16% (and gains 0.57 e), In with 5 O has 8% (and gains 0.29 e)", "closest_of_those_metals": "Zn–Zn at 2.42 Å, against 3.12 in the perfect film"}, "from_the_chosen_site_Å": 2.4, "film's_change": {"furthest_move": "Ga by 1.08 Å", "move_over_0.5_Å": "1 Ga, 2 O and 1 Zn", "bonds_broken": "2 Zn–O", "bonds_made": "1 Ga–O and 1 Zn–O"}, "atoms_within_3.5_Å_xyz": "H 0.00 0.00 0.00; Ga 0.74 -1.41 0.59; Zn -1.39 0.91 0.43; Zn 1.33 1.78 0.93; O 1.54 0.12 1.90; O 0.27 -2.29 -1.00; O -0.43 2.70 0.39; O -1.67 0.30 2.37; O -0.74 -0.08 -2.84; Zn 0.78 -1.24 -2.56; O 0.13 -2.24 2.19; O 2.55 -1.94 0.48; O 2.45 -0.33 -2.30; Zn -0.02 0.16 3.40; In -3.09 -1.13 1.16", "H's_wavenumbers_cm⁻¹": [1592, 889, 720], "trapped_electrons'_Kohn–Sham_level_eV": {"r²SCAN": -0.23, "HSE06": -0.82, "DD-PBE0": -1.69, "HISS": -1.31, "HSE06, relaxed": -0.88}, "formation_energy_eV": {"r²SCAN": 4.94, "HSE06": 4.75, "DD-PBE0": 4.46, "HISS": 5.1, "HSE06, relaxed": 4.71}, "of_which_the_images'_correction_in_r²SCAN_eV": 0.09, "to_add_for_a_free_energy_eV": {"for its H, against 0.05 bar of H₂": {"100 °C": 0.31}, "note": "Those two gases can't be in equilibrium together. In H₂, water sets a far lower potential for O, which wasn't calculated."}}], "level_(+1/−1)_from_the_conduction_edge_eV": {"r²SCAN": 1.1, "HSE06": 0.91, "DD-PBE0": 0.51, "HISS": 0.65, "HSE06, relaxed": 0.88}, "that_level_with_the_lower_forms_one_hop_away_eV": {"r²SCAN": 1.19, "HSE06": 1.03, "DD-PBE0": 0.62, "HISS": 0.69, "HSE06, relaxed": 1.01}, "stable_charge_at_the_conduction_edge,_before_any_hop": {"r²SCAN": "+1", "HSE06": "+1", "DD-PBE0": "+1", "HISS": "+1", "HSE06, relaxed": "+1"}, "those_methods_agree_on_it": true, "formation_energy_of_this_site's_vacancy_with_no_H,_before_any_settling_elsewhere,_by_charge_eV": {"+2": {"r²SCAN": 3.5, "HSE06": 3.83, "DD-PBE0": 4.75, "HISS": 4.99, "HSE06, relaxed": 3.88}, "0": {"r²SCAN": 3.93, "HSE06": 3.84, "DD-PBE0": 3.97, "HISS": 4.49, "HSE06, relaxed": 3.83}}, "energy_of_filling_it_from_H₂,_for_each_H,_with_electrons_at_the_conduction_edge_eV": {"from charge 0 to +1": {"r²SCAN": -1.18, "HSE06": -0.91, "DD-PBE0": -0.53, "HISS": -0.68, "HSE06, relaxed": -0.89}, "from charge +2 to +1": {"r²SCAN": -0.75, "HSE06": -0.9, "DD-PBE0": -1.31, "HISS": -1.18, "HSE06, relaxed": -0.93}}, "notes": ["At charge +1, the film doesn't go back once the defect is undone, but in r²SCAN stays 0.18 eV over where it began.", "At charge 0, in r²SCAN, the highest filled level lies over the conduction edge or within 0.6 eV of it, so in a larger cell the band may take its electrons.", "At charge −1, in r²SCAN, the highest filled level lies over the conduction edge or within 0.3 eV of it, so in a larger cell the band may take its electrons.", "At charge −1, a start whose charge was trapped further off, and so doesn't count as this defect's, lay 0.6 eV lower in the search.", "At charge −1, the film doesn't go back once the defect is undone, but in r²SCAN stays 0.18 eV over where it began."], "note_on_the_runs": "A run of rough relaxations has up to four, with the time of all and the steps of the longest.", "run_times": ["rough r²SCAN relaxations of a search, in our DFT code, 12 runs (162 atoms): 45 to 381 s each on 8 vCPUs (AMD EPYC).", "relaxations with a learned potential, and not DFT, 2 runs (162 atoms): 5 to 7 s each on one shared H100.", "rough r²SCAN relaxations of a search, in our DFT code, 48 runs (162 atoms): 83 to 3,668 s each on 4 vCPUs (AMD EPYC, AMD EPYC 9755, Intel Xeon).", "r²SCAN relaxation and single point, in our DFT code, 6 runs (162 atoms): 206 to 505 s each on 8 vCPUs (AMD EPYC, AMD EPYC 9755, Intel Xeon).", "single points in HSE06, DD-PBE0, HISS, with the search for lower states, in our DFT code, 3 runs (162 atoms): 37 to 94 s each on one H100.", "HSE06 relaxation and single point, in our DFT code, 3 runs (162 atoms): 22 to 47 s each on one H100.", "r²SCAN force constants by finite differences, in our DFT code, 3 runs (162 atoms): 215 to 299 s each on 8 vCPUs (AMD EPYC, AMD EPYC 9755).", "the molecule O₂ in each method, in our DFT code (2 atoms): 54 s on one H200.", "the molecule H₂ in each method, in our DFT code (2 atoms): 43 s on one H200.", "single points in HSE06, DD-PBE0, HISS, with the search for lower states, in our DFT code (162 atoms): 46 s on one H200.", "HSE06 relaxation and single point, in our DFT code (162 atoms): 19 s on one H200.", "single points in r²SCAN, HSE06, DD-PBE0, HISS, with the search for lower states, in our DFT code (162 atoms): 120 s on one H200.", "single points in HSE06, with the search for lower states, in our DFT code (162 atoms): 39 s on one H200."]}